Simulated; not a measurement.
{"formula": "Cu2ZnF6", "space_group": "Pnnm", "property": "magnetic ground state among collinear orders", "method": {"name": "r²SCAN+U (U = 3 eV on Cu)", "program": "dft", "known_error": "It can choose the wrong order, or give one to a crystal that really has none, and on three antiferromagnets of divalent Cu in our tests, r²SCAN with a U made the strongest coupling 1.3 to 1.9 times the measured one. Its competing phases and elements may have used one too. Put on one zero, their energies agreed within 0.13 meV per atom in nine of ten, but about one magnetic run in fifty ended in another state."}, "notes": ["The moments are spins alone, and a site's is that within a sphere whose radius is about 0.4 of its atom's shortest bond.", "A label such as F2 counts that element's sites, in the structure's order.", "In our tests on five chlorides and bromides, the gap in r²SCAN with a U was up to 1.5 eV too narrow. We have tested no fluoride, whose gap may be several eV too narrow."], "caution": "Some of these results are doubtful; see the notes after them.", "values": {"magnetic_order": "antiferromagnetic", "kind_of_order_is_decided_in_this_method": true, "net_moment_μB_per_formula_unit": 0.0, "site_moments_μB": {"Cu": [0.8, -0.8], "F2": [0.04, -0.04]}, "list_of_orders": [{"order": "the ground state's order (spins opposed in all of the Cu–Cu pairs at 3.02 Å and none at 3.80 Å)", "energy_meV_per_magnetic_atom": -3.0}, {"order": "spins opposed in all of the Cu–Cu pairs at 3.02 Å, half at 3.80 Å and none at 4.55 Å", "energy_meV_per_magnetic_atom": -1.7}, {"order": "spins opposed in all of the Cu–Cu pairs at 3.02 Å, half at 3.80 Å and all at 4.55 Å", "energy_meV_per_magnetic_atom": -1.7}, {"order": "spins opposed in all of the Cu–Cu pairs at 3.02 Å and all at 3.80 Å", "energy_meV_per_magnetic_atom": -0.4}, {"order": "parallel spins", "energy_meV_per_magnetic_atom": 0}]}, "structure": {"cell": {"a": 4.547, "b": 5.611, "c": 8.415}, "sites": [["Cu", "4e", 0, 0, 0.1792], ["Zn", "2c", 0, 0.5, 0], ["F", "4g", 0.1943, 0.1614, 0], ["F", "8h", 0.2471, 0.1463, 0.3321]], "relaxed_in": "r²SCAN+U (U = 3 eV on Cu)", "starting_structure": "a calculated one from the Alexandria database"}, "ground_state": {"method": "r²SCAN+U", "program": "dft", "energy_above_hull_meV_per_atom": 40}, "notes_on_the_results": {"notes": ["By their coarse meshes of k-points, the list's energies can be several meV off.", "Spins are opposed in all of the Cu–Cu pairs at 3.02 Å and in none at 3.80 Å. The spins form (001) layers 1.2 to 3.0 Å apart, two up and two down.", "This is the lowest state found from 16 collinear starts. The list's distances and energies, per Cu, are from rougher runs with fewer k-points, on the structure relaxed from parallel spins. With the full k-points, and relaxed only where that promised a gain, this state lies 3.0 meV per Cu below parallel spins. Relaxing this order promised next to no gain, so its structure is the one to which the parallel start relaxed. The list leaves out further states, from −0.2 up.", "The electrons with a U may settle in several states, and this is the lowest that a search found in this cell."]}}